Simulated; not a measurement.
{"formula": "BiVO4", "space_group": "I4_1/amd", "property": "surface energy and band edges", "of": {"face": "(1 0 0)", "termination": "O, with BiVO2 at 1.32 Å beneath it as cut"}, "method": {"name": "r²SCAN on a slab, with HSE06 for the band edges that are marked so", "program": "dft", "known_error": "In our tests on ten faces, ionisation energies were on average 0.4 eV off in HSE06 and 0.8 in r²SCAN, and up to 1.1 and 1.7 too low (MgO), and seven faces' affinities 0.3 and 0.4 eV off on average, and up to 0.9 and 1.2; the surface energy is untested."}, "notes": ["The cut breaks 8.5 Bi–O (2.39 Å) bonds per nm², for the two new faces together.", "The slab is bare and stoichiometric. A learned potential (PET-OMat) chose its cut and starting positions, from which r²SCAN relaxed it, with its middle held. A reconstruction may have been missed.", "The remaining notes are on the crystal's structure and ground state.", "With spin–orbit coupling a gap in r²SCAN is usually too narrow, so it needn't be nearer the real one than the gap without."], "values": {"surface_energy_J_per_m2": 0.37, "ionisation_energy_eV": 7.65, "electron_affinity_eV": 4.79, "ionisation_energy_hse06_eV": 8.14, "electron_affinity_hse06_eV": 4.4, "gap_at_face_eV": 2.86, "tensile_surface_stress_averaged_over_directions_N_per_m": 0.3, "outer_atoms_move_out_from_slab_middle_A": {"O": -0.07}}, "structure": {"origin_choice": 2, "cell": {"a": 7.303, "c": 6.441}, "sites": [["Bi", "4a", 0, 0.75, 0.125], ["V", "4b", 0, 0.25, 0.375], ["O", "16h", 0, 0.0689, 0.2059]], "relaxed_in": "r²SCAN", "starting_structure": "a measured one from the Crystallography Open Database", "slab": {"atoms": 60, "thickness_A": 18.3, "surface_cell": {"a": 6.44, "b": 7.3, "gamma": 90.0}}}, "ground_state": {"method": "r²SCAN", "program": "dft", "energy_above_hull_meV_per_atom": 0, "magnetic_order": "none"}, "notes_on_the_results": {"notes": ["The values leave out spin–orbit coupling, which takes the crystal's gap from 2.86 to 2.66 eV, and can move both band edges.", "The remaining notes are on the crystal's structure and ground state.", "Without spin–orbit coupling, a wide gap in r²SCAN of an oxide of Bi is typically within about 10% of the measured edge of absorption."]}, "run_times": {"this_property": ["The learned potential PET-OMat, first guess at the structure, which DFT may not use (12 atoms): 10 s on 4 vCPUs (AMD EPYC).", "The learned potential PET-OMat, screening and relaxations of candidate slabs, 3 runs (at most 128 atoms): from 55 s (1 face) to 9.8 min (13 faces) on 16 vCPUs (AMD EPYC), summing to 12 min.", "r²SCAN relaxation in a fixed cell, 6 runs (9 k-points, cell with vacuum): from 14 s (24 atoms, 6 steps) to 24 s (60 atoms, 6 steps) on 16 vCPUs (AMD EPYC), summing to 2.0 min.", "r²SCAN single point, 8 runs: from 8 s (12 atoms, 80 k-points) to 33 s (36 atoms, 12 k-points, cell with vacuum) on 4 vCPUs (AMD EPYC), summing to 2.4 min.", "r²SCAN single point, 4 runs (cell with vacuum): from 14 s (36 atoms, 16 k-points) to 25 s (60 atoms, 16 k-points) on 16 vCPUs (AMD EPYC), summing to 78 s.", "r²SCAN single point with band energies, 3 runs (cell with vacuum): from 25 s (36 atoms, 16 k-points, bands at 20 k-points) to 38 s (60 atoms, 16 k-points, bands at 13 k-points) on 16 vCPUs (AMD EPYC), summing to 1.7 min.", "r²SCAN single point with band energies, 2 runs (12 atoms, bands at 1 k-point): 6 s (45 k-points) and 7 s (4×4×4 k-mesh) on 4 vCPUs (AMD EPYC).", "HSE06 single point with band energies (12 atoms, 4×4×4 k-mesh, bands at 3 k-points): 24 s on 16 vCPUs (AMD EPYC).", "HSE06 single point, 3 runs (4 k-points, cell with vacuum): from 1.7 min (24 atoms) to 3.8 min (36 atoms) on 16 vCPUs (AMD EPYC), summing to 9.1 min.", "Together these used 7.3 vCPU-hours.", "These runs were for 3 cuts of its faces together."]}}